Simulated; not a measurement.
{"formula": "C40H32N2O2", "space_group": "C2", "property": "refractive index and optical absorption", "method": {"name": "r²SCAN+rVV10 by independent particles, moved to HSE06's gap, without excitons, local fields, phonons or spin–orbit coupling", "program": "dft", "known_error": "In our tests on three crystals of molecules or rare-gas atoms the refractive index was 6 to 9% too high, partly because their relaxed cells are denser than the measured ones."}, "notes": ["Local fields, which are strong in a molecule or a molecular ion, would lower the index most along its bonds, and can halve the birefringence, though they hardly changed a carbonate's.", "The onsets rest on HSE06's gap, which is too narrow in such crystals, and leave out excitons, which lower a real edge and so take back much of that error, or reverse it. In our two tests, that gap lay 0.3 and 0.4 eV above the measured edge of absorption.", "The remaining notes are on the crystal's structure and ground state.", "In a crystal of molecules, the gap in r²SCAN+rVV10 was typically 35 to 45% narrower than by G₀W₀ in our tests."], "caution": "Some of these results are doubtful; see the notes after them.", "structure": {"cell": {"a": 14.45, "b": 10.435, "c": 9.559, "beta": 99.45}, "sites": [["C", "4c", 0.0099, 0, 0.2465], ["C", "4c", 0.0174, 0.4741, 0.3372], ["C", "4c", 0.0181, 0.8678, 0.2802], ["C", "4c", 0.0309, 0.384, 0.4453], ["C", "4c", 0.0559, 0.0401, 0.8643], ["C", "4c", 0.0763, 0.4757, 0.2322], ["C", "4c", 0.0888, 0.8229, 0.4017], ["C", "4c", 0.1006, 0.8182, 0.9065], ["C", "4c", 0.1044, 0.2931, 0.4498], ["C", "4c", 0.1145, 0.9492, 0.945], ["C", "4c", 0.1214, 0.1992, 0.5579], ["C", "4c", 0.1472, 0.3879, 0.2352], ["C", "4c", 0.1565, 0.724, 0.9856], ["C", "4c", 0.1636, 0.2941, 0.3434], ["C", "4c", 0.1839, 0.9819, 0.0612], ["C", "4c", 0.1912, 0.1097, 0.5596], ["C", "4c", 0.2242, 0.759, 0.0974], ["C", "4c", 0.2357, 0.2016, 0.3498], ["C", "4c", 0.2385, 0.8888, 0.1356], ["C", "4c", 0.2491, 0.1101, 0.4546], ["H", "4c", 0.0562, 0.0671, 0.31], ["H", "4c", 0.0433, 0.6364, 0.7254], ["H", "4c", 0.0635, 0.141, 0.892], ["H", "4c", 0.0638, 0.5478, 0.1496], ["H", "4c", 0.0729, 0.7269, 0.4355], ["H", "4c", 0.0774, 0.1989, 0.6392], ["H", "4c", 0.0931, 0.8887, 0.4912], ["H", "4c", 0.1586, 0.8211, 0.3712], ["H", "4c", 0.145, 0.6243, 0.9554], ["H", "4c", 0.1916, 0.3893, 0.1537], ["H", "4c", 0.1923, 0.0818, 0.0917], ["H", "4c", 0.2024, 0.0378, 0.6427], ["H", "4c", 0.1946, 0.541, 0.5417], ["H", "4c", 0.2081, 0.4149, 0.7752], ["H", "4c", 0.2184, 0.7048, 0.7294], ["H", "4c", 0.2337, 0.1859, 0.8416], ["O", "4c", 0.0537, 0.558, 0.6675], ["N", "4c", 0.0354, 0.7809, 0.7945]], "relaxed_in": "r²SCAN+rVV10", "starting_structure": "a measured one from the Crystallography Open Database"}, "values": {"refractive_index_at_long_wavelengths": 1.88, "electronic_permittivity": 3.52, "refractive_index_at_589_nm": 1.96, "refractive_index_at_589_nm_by_polarisation": {"at 39° from a": 1.8, "along b": 2.02, "at 48° from c": 2.06}, "birefringence_at_long_wavelengths": 0.219, "birefringence_at_589_nm": 0.257, "abbe_number": 13, "onset_of_direct_absorption_at_1_per_μm_eV": 2.9, "onset_above_band_gap_eV": 0.04, "onset_of_direct_absorption_at_10_per_μm_eV": 3.83, "direct_absorption_at_589_nm_per_μm": 0, "efficiency_of_an_ideal_solar_cell_0.5_μm_thick_by_direct_absorption_percent": 2.8}, "ground_state": {"method": "r²SCAN+rVV10", "program": "dft", "energy_above_hull_meV_per_atom": 154, "magnetic_order": "none"}, "notes_on_the_results": {"notes": ["Every transition is moved up by 0.72 eV, which makes the least direct gap 2.89 eV, as in HSE06. The band gap in HSE06 is 2.85 eV, and without phonons nothing is absorbed between the two.", "The transition across r²SCAN+rVV10's least direct gap, at Γ, is forbidden or nearly so: its Kane energy 2|p|²/m is under 0.01 eV. The first transition at that point whose mean Kane energy is 1 eV or more lies 1.77 eV higher.", "Some polarisation reaches 1 per μm at 2.89 eV, but from 3.02 to 3.33 eV none does, and only at 3.76 eV do they all. The first polarisation lies along b and the last nearly perpendicular to the bc plane, 90° apart. In between, the strongest absorption falls back to 0.01 per μm, at 3.62 eV.", "Up to 10 eV, the mean ε₂, smoothed by 0.1 eV, has peaks of 2.6 at 4.0 eV, 9.9 at 4.8 eV, 2.0 at 7.5 eV and 1.4 at 8.2 eV.", "Sunlight (AM1.5G) offers 2.7 mA/cm² above the band gap of 2.85 eV, of which a film 500 nm thick on a mirror, with no reflection at its front, absorbs 1.2. With only the radiative loss of a perfect absorber with that gap, a film's efficiency would be 2.8%.", "A weaker band lies below the main absorption, and the onset at 1 per μm may be either's.", "The remaining notes are on the crystal's structure and ground state.", "Its volume ends 5% smaller than in the measured structure from which it began. The calculation leaves out thermal and zero-point expansion."]}, "run_times": {"this_property": ["HSE06 single point with band energies (76 atoms, 18 k-points, bands at 4 k-points): 37 s on 32 vCPUs (AMD EPYC).", "r²SCAN+rVV10 single point with independent-particle optics (76 atoms, 24 k-points, 12-point k-mesh for the optics, 284 bands, k·p interpolation between the k-points): 80 s on 16 vCPUs (Intel Xeon).", "r²SCAN+rVV10 single point with independent-particle optics (76 atoms, 24 k-points, 1 k-point for the optics, 97 empty bands): 61 s on 16 vCPUs (Intel Xeon).", "Together these used 57 vCPU-minutes."]}}